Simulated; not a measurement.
{"formula": "FeSnF6", "space_group": "C2/m", "property": "orbital make-up of the electronic states", "method": {"name": "r²SCAN+U (U = 2.5 eV on Fe), with Löwdin's projections of the states", "program": "our DFT code", "known_error": "In our tests on eleven compounds of Cr to Ni, VASP's U, which acts on other orbitals than our DFT code's, gave the d states 1 to 9 points more of the valence edge, in one made the lowest empty state another band's, and moved the d states' centre up by up to 0.4 eV and the anion's p down by up to 0.6 in the five where those were compared, while another choice of orbitals often changes a share by 10 to 60% of itself."}, "notes": ["Our DFT code projects the states on free atoms' orbitals, made orthogonal by Löwdin's method, and our own script averages over energy, so counts and shares are approximate.", "A shell's centre is the mean energy of the middle 80% of its filled states, over all its element's atoms, and its marks are the means around their 10% and 90% points. Its count includes its share of the bonds, so a formally empty shell has one too.", "What a shell has below the lowest energy that is counted, as in the 2s bands of N, O and F, is left out, so its count can be short.", "Energies are from the valence-band top, and states are counted down to −12 eV, or −17 for Sn 5s. A shell may have gaps between its marks, so its centre is a mean and needn't be a level. Weight in a distant band can pull a mark far out, and the centre too.", "The U lowers the filled states of the shell that it acts on and raises the empty ones, so these figures depend on its size.", "The shares of the highest filled and the lowest empty state are means over any states that are degenerate with them. Those within 0.3 eV can differ, since a flatter band nearby can outweigh that state.", "These states are calculated without spin–orbit coupling, which would split Sn 5p.", "The remaining notes are on the crystal's structure and ground state.", "In our tests on five chlorides and bromides, the gap in r²SCAN with a U was up to 1.5 eV too narrow. We have tested no fluoride, whose gap may be several eV too narrow.", "r²SCAN+U can choose the wrong magnetic order, or give one to a crystal that really has none.", "With a U, an order of the d orbitals can distort a crystal far more than it really does."], "caution": "Some of these results are doubtful; see the notes after them.", "values": {"filled_shells": {"Fe 3d": {"electrons_per_atom": 6.1, "centre_eV": -3.33, "lower_mark_eV": -6.5, "upper_mark_eV": -0.3}, "Sn 5s": {"electrons_per_atom": 0.5, "centre_eV": -9.5, "lower_mark_eV": -9.7, "upper_mark_eV": -7.5}, "Sn 5p": {"electrons_per_atom": 0.6, "centre_eV": -6.86, "lower_mark_eV": -7.8, "upper_mark_eV": -4.8}, "F 2p": {"electrons_per_atom": 5.7, "centre_eV": -5.33, "lower_mark_eV": -7.6, "upper_mark_eV": -4.2}}, "shares_within_0.3_eV_of_the_valence_band_top_percent": {"Fe 3d": 94, "F 2p": 6}, "shares_within_0.3_eV_of_the_conduction_band_bottom_percent": {"Sn 5s": 45, "F 2p": 12, "Sn 5p": 1, "the rest": 42}, "shares_of_the_highest_filled_state_percent": {"Fe 3d": 93, "F 2p": 7}, "shares_of_the_lowest_empty_state_percent": {"Sn 5s": 44, "F 2p": 10, "the rest": 45}}, "structure": {"cell": {"a": 7.811, "b": 8.104, "c": 5.554, "beta": 134.5}, "sites": [["Fe", "2a", 0, 0, 0], ["Sn", "2b", 0, 0.5, 0], ["F", "4g", 0, 0.2579, 0], ["F", "4i", 0.1977, 0, 0.8913], ["F", "4i", 0.3131, 0, 0.5163]], "relaxed_in": "r²SCAN+U (U = 2.5 eV on Fe)", "starting_structure": "a calculated one from the Open Quantum Materials Database"}, "ground_state": {"method": "r²SCAN+U", "program": "our DFT code", "energy_above_hull_meV_per_atom": 14, "magnetic_order": "antiferromagnetic"}, "notes_on_the_results": {"notes": ["The rest of the states lies in shells that aren't named, such as most elements' outer s, or in no orbital, as between the atoms. At the conduction-band bottom it is so large that the named shells are a poor description. Most metals' empty p shells aren't projected on, so their neighbours' counts and shares take in part of that weight.", "The remaining notes are on the crystal's structure and ground state.", "The crystal's relaxation began in space group Fm-3m with 8 atoms in the primitive cell, and didn't keep that symmetry.", "The crystal lies 14 meV per atom above another structure of this formula, one from the Materials Project in space group P-1.", "The electrons with a U may settle in several states, and this is the lowest that a search found in this cell."]}, "run_times": {"this_property": ["Our DFT code, r²SCAN+U single point with density of states (16 atoms, 100 k-points, 700-point k-mesh for the density of states, spin-polarised): 59 s on 16 vCPUs (AMD EPYC)."]}}